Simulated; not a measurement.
{"formula": "Ca6AgGa", "space_group": "I4/mmm", "property": "electric field gradients and quadrupole couplings", "method": {"name": "r²SCAN", "program": "dft", "known_error": "In our tests on 74 crystals, 83 quadrupole couplings of various elements lay typically 10% from the measured ones, and within 25% four times in five, though small ones can be far off."}, "notes": ["The gradients are for atoms at rest. Vzz is the tensor's principal value of largest size. A coupling is the size of eQVzz/h, for the isotope's tabulated quadrupole moment Q (Stone, IAEA, INDC(NDS)-0833, 2021). A site's number counts its element's sites in the structure's order."], "caution": "Some of these results are doubtful; see the notes after them.", "values": {"sites": {"Ca1": {"Vzz_1e21_V_per_m2": -0.08, "asymmetry": 0.0, "isotope": "43Ca", "quadrupole_coupling_size_MHz": 0.08, "highest_NQR_line_MHz": 0.017}, "Ca2": {"Vzz_1e21_V_per_m2": -0.49, "asymmetry": 0.5, "isotope": "43Ca", "quadrupole_coupling_size_MHz": 0.482, "highest_NQR_line_MHz": 0.101}, "Ag": {"Vzz_1e21_V_per_m2": 0.48, "asymmetry": 0.0}, "Ga": {"Vzz_1e21_V_per_m2": 0.16, "asymmetry": 0.0, "Vzz_axis": "along c", "isotope": "69Ga", "quadrupole_coupling_size_MHz": 0.676, "highest_NQR_line_MHz": 0.338}}}, "structure": {"cell": {"a": 5.317, "c": 18.976}, "sites": [["Ca", "4e", 0, 0, 0.2512], ["Ca", "8g", 0, 0.5, 0.0918], ["Ag", "2a", 0, 0, 0], ["Ga", "2b", 0, 0, 0.5]], "relaxed_in": "r²SCAN", "starting_structure": "a calculated one from the Alexandria database"}, "ground_state": {"method": "r²SCAN", "program": "dft", "energy_above_hull_meV_per_atom": 51, "magnetic_order": "none"}, "notes_on_the_results": {"notes": ["At Ga, a coarser mesh of k-points changes the gradient by 8%.", "By Löwdin's projections, Ga's p orbital along the axis of Vzz holds 1.00 electrons, and the two across it 0.95 each on average. These counts move charge from anions to cations, so they compare only between sites with like neighbours, and to about 0.03 electron. In our tests an imbalance of under 0.2 electron followed the gradient poorly.", "At Ca1, Ca2 and Ag, a coarser mesh of k-points may change the gradient by up to a quarter, or by 0.04 × 10²¹ V/m² where it is small."]}, "run_times": {"this_property": ["r²SCAN single point with electric field gradients (8 atoms, 1,728 k-points): 14 s on 16 vCPUs (AMD EPYC).", "r²SCAN single point with electric field gradients (8 atoms, 800 k-points): 23 s on 4 vCPUs (AMD EPYC).", "r²SCAN single point (8 atoms, 392 k-points): 23 s on 4 vCPUs (AMD EPYC).", "Together these used 6.8 vCPU-minutes."]}}